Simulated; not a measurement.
{"formula": "Sm3NiGaS7", "space_group": "P6_3", "property": "band gap and magnetic moments under pressure", "method": {"name": "r²SCAN, from cells of slightly less and more volume with the shape and atoms relaxed, at 0 K", "program": "our DFT code", "known_error": "In our tests of r²SCAN on nine mostly stiff crystals without moments, the gap's dE/d ln V was on average 1.0 eV from the measured one and its dE/dP 7 meV per GPa, though a soft crystal's error per GPa can be many times that, and those tests say nothing of a magnet's slopes; none of those tests used our PAW files with 4f in the core."}, "notes": ["With 4f held in the core, the band edges are those of the other electrons, and the real crystal may have a 4f level between them.", "The remaining notes are on the crystal's structure and ground state.", "Sm is calculated as trivalent, with its 4f electrons held in the core, so their moment and levels are left out. Its PAW file is pslibrary's, regenerated with an added f projector that was set by agreement with VASP.", "Sm's empty 4f level may really lie below the conduction band, and narrow the gap.", "r²SCAN can choose the wrong magnetic order, or give one to a crystal that really has none."], "caution": "The crystal's structure or ground state is in some doubt; see the notes after the results.", "structure": {"cell": {"a": 9.746, "c": 6.188}, "sites": [["Sm", "6c", 0.1566, 0.376, 0], ["Ni", "2a", 0, 0, 0.1732], ["Ga", "2b", "1/3", "2/3", 0.5755], ["S", "2b", "1/3", "2/3", 0.2132], ["S", "6c", 0.0896, 0.5671, 0.7262], ["S", "6c", 0.0984, 0.2288, 0.4121]], "relaxed_in": "r²SCAN", "starting_structure": "a calculated one from the Materials Project"}, "values": {"gap_slope_with_pressure_meV_per_GPa": -24.8, "gap_slope_with_log_volume_eV": 1.62, "least_direct_gap_slope_with_log_volume_eV": 1.03, "log_moment_slope_with_log_volume": 0.1, "hydrostatic_bulk_modulus_GPa": 65.4}, "ground_state": {"method": "r²SCAN", "program": "our DFT code", "energy_above_hull_meV_per_atom": 0, "band_gap_eV": 1.62, "magnetic_order_without_4f_moments": "antiferromagnetic"}, "notes_on_the_results": {"notes": ["With 2% less and more volume (steps of 0.02 in ln V), and the shape and atoms relaxed, in the same magnetic order, the pressure changes by +1.36 and −1.26 GPa, which is a bulk modulus of 65.4 GPa. Each 1% of volume changes a by 0.35% and c by 0.30%.", "The r²SCAN gap changes by −33 meV when squeezed and by +32 meV when stretched, so dE/d ln V is 1.62 eV and dE/dP is −24.8 meV per GPa.", "The least direct gap changes by −21 meV when squeezed and by +20 meV when stretched, so its dE/d ln V is 1.03 eV and its dE/dP is −15.7 meV per GPa.", "The integral of the spin density's size, which is 0.16 μB per atom, changes by −0.20% when squeezed and by +0.19% when stretched, so d ln m/d ln V is 0.10.", "The remaining notes are on the crystal's structure and ground state.", "Without a U, the gap in r²SCAN of a compound with moments on an open d shell can be several times too narrow."]}, "run_times": {"this_property": ["Our DFT code, r²SCAN relaxation in a fixed cell, 5 runs (24 atoms, 96 k-points, spin-polarised): from 50 s (3 steps) to 1.7 min (5 steps) on 16 vCPUs (AMD EPYC), summing to 5.8 min.", "Our DFT code, r²SCAN single point with band energies, 3 runs (24 atoms, 96 k-points, bands at 43 k-points, spin-polarised): 55 to 60 s each on 16 vCPUs (AMD EPYC), summing to 2.9 min.", "Together these used 2.3 vCPU-hours."]}}